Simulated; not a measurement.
{"formula": "AuInZrTe3", "space_group": "P2_1/m", "property": "refractive index and optical absorption", "method": {"name": "r²SCAN+rVV10 by independent particles, moved to HSE06's gap, without excitons, local fields, phonons or spin–orbit coupling", "program": "dft", "known_error": "In our tests on 54 crystals with direct gaps over 1.2 eV, it missed the refractive index measured below the gap by 3% on average, while Abbe numbers were about a quarter too high, and absorption near the edge was often only half the measured."}, "notes": ["If p, d or f levels of Au and Te form a band edge, spin–orbit coupling mixes them, which can brighten a weak or forbidden transition, though not one that parity forbids, and can shrink the spread between polarisations.", "Coordinates of k are in the reciprocal axes of the conventional cell.", "The remaining notes are on the crystal's structure and ground state.", "Without spin–orbit coupling, a narrow gap in r²SCAN+rVV10 of a compound of Sb, Te, Hg or Tl can be too wide as well as too narrow."], "structure": {"cell": {"a": 8.551, "b": 4.111, "c": 10.381, "beta": 109.75}, "sites": [["Au", "2e", 0.083, 0.25, 0.1055], ["In", "2e", 0.266, 0.25, 0.7799], ["Zr", "2e", 0.7085, 0.25, 0.6785], ["Te", "2e", 0.0705, 0.25, 0.3634], ["Te", "2e", 0.5556, 0.25, 0.3722], ["Te", "2e", 0.7249, 0.25, 0.957]], "relaxed_in": "r²SCAN+rVV10", "starting_structure": "a calculated one from the Alexandria database"}, "values": {"refractive_index_at_long_wavelengths": 4.45, "electronic_permittivity": 19.8, "refractive_index_at_589_nm": 4.1, "refractive_index_at_589_nm_by_polarisation": {"at 4° from c": 4.11, "along b": 3.89, "nearly perpendicular to the bc plane": 4.41}, "birefringence_at_long_wavelengths": 0.689, "birefringence_at_589_nm": 0.522, "abbe_number": null, "onset_of_direct_absorption_at_1_per_μm_eV": 0.43, "onset_above_band_gap_eV": 0.18, "onset_of_direct_absorption_at_10_per_μm_eV": 1.33, "direct_absorption_at_589_nm_per_μm": 40, "efficiency_of_an_ideal_solar_cell_0.5_μm_thick_by_direct_absorption_percent": 2.8}, "ground_state": {"method": "r²SCAN+rVV10", "program": "dft", "energy_above_hull_meV_per_atom": 87, "magnetic_order": "none"}, "notes_on_the_results": {"notes": ["Every transition is moved up by 0.18 eV, which makes the least direct gap 0.40 eV, as in HSE06. The band gap in HSE06 is 0.25 eV, and without phonons nothing is absorbed between the two.", "The transition across r²SCAN+rVV10's least direct gap, at a point near k = (0.3, 0, −0.35), is weak: its Kane energy 2|p|²/m is 0.18 eV, as a mean over polarisations. The first transition at that point whose mean Kane energy is 1 eV or more lies 1.54 eV higher.", "Some polarisation reaches 1 per μm at 0.40 eV, and at 0.54 eV all of them do, a spread of 0.14 eV. The first polarisation lies along a and the last nearly perpendicular to the ab plane, 89° apart.", "Up to 7 eV, the mean ε₂, smoothed by 0.1 eV, has peaks of 8.0 at 0.8 eV and 17 at 2.6 eV.", "Light of 589 nm lies above the direct gap, so the index there is the real part of a complex one, which we haven't tested and which can change fast with the wavelength. The mean index doesn't rise from 656 nm to 486, where it is 4.59 and 3.96, so it has no Abbe number.", "Sunlight (AM1.5G) offers 69.0 mA/cm² above the band gap of 0.25 eV, of which a film 500 nm thick on a mirror, with no reflection at its front, absorbs 66.6 by direct transitions. With only the radiative loss of a perfect absorber with that gap, a film's efficiency would be 2.8%.", "The onsets share the error of HSE06's gap. In our tests on 27 semiconductors to which it gave under 1 eV, HSE06 missed the measured gap by 0.2 eV on average."]}, "run_times": {"this_property": ["HSE06 single point with band energies, 3 runs (12 atoms, 48 k-points): from 39 s (bands at 7 k-points) to 45 s (bands at 10 k-points) on 16 vCPUs (AMD EPYC), summing to 2.1 min.", "r²SCAN+rVV10 single point with independent-particle optics (12 atoms, 120 k-points, 60-point k-mesh for the optics, 163 bands, k·p interpolation between the k-points): 36 s on 16 vCPUs (AMD EPYC).", "r²SCAN+rVV10 single point with independent-particle optics (12 atoms, 120 k-points, 1 k-point for the optics, 26 empty bands): 24 s on 16 vCPUs (AMD EPYC).", "Together these used 49 vCPU-minutes."]}}